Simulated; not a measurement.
{"material": "amorphous Ti₀.₉Zr₀.₁O₂ on monolayer MoS₂", "family": "amorphous insulators on monolayer channels", "design": {"channel": "MoS2", "host": "Ti", "guest": "Zr", "share": 0.1, "nitrogen": 0}, "what": "one cell of amorphous Ti₀.₉Zr₀.₁O₂", "formula": "Ti31Zr3O68", "method": "Quenched from the melt with the learned potential PET-MAD, which also gave the vibrations, and relaxed with its cell in r²SCAN (our DFT code). The gap with vibrations is from one snapshot, so its difference from the gap at rest is noisy. A gap is at Γ. It passes over one filled level for every 20 anions, and up to as many empty ones that are spread over fewer than ten atoms. Our DFT code is version 0.2.0, and VASP is version 6.6.1, in our patched build r10. PET-MAD gives forces in two ways, as the gradient of its energy and by a quicker direct prediction, which needn't agree with it. This cell was quenched with the gradient, and the glasses in the method's own check against measurements with the direct forces. The optical permittivity is from r²SCAN in VASP.", "check_against_measurements": {"summary": "This method failed its check, against 20 barriers for holes by photoemission on MoS₂ and WS₂ of one or more layers. A change of insulator was 1.31 eV off (root mean square), where 0.5 was allowed and predicting no change gives 1.28. The values were 1.0 eV off, and the worst, one each of TiO₂ and ZnO, 2.5 eV. Three changes of channel on silica were 0.95 eV off, against 0.57. Six conduction edges by internal photoemission were from 0.4 eV too low to 1.4 eV too high. These figures are from before hydrogen was tethered to the anions in the melt. The channel's gap, which the barrier for electrons subtracts, is unchecked, as are the density, the permittivity and the bonds.", "properties": {}}, "caveats": ["By our own rule, a cell is partly crystallised if its cations' strongest Bragg peak is over half a perfect crystal's. Glassy ones have 0.15 to 0.4 of it, and some lie between.", "The hybrid's gaps of these glasses can miss those of real films by about 2 eV either way. Silica's is 9.9 eV against a measured 8.9 (Afanas'ev and Stesmans, 2000)."], "quench_ps": 14.4, "partly_crystallised": false, "density_g_cm3": 3.285, "optical_permittivity_zz": 4.476, "gap_ev": {"r2scan": 3.469, "hse06": 4.658, "dielectric_dependent_pbe0": 5.169, "dielectric_dependent_pbe0_with_vibrations": 4.969}, "cations": {"Ti": {"anions_around": 5.226, "median_bond_angstrom": 1.91}, "Zr": {"anions_around": 6.667, "median_bond_angstrom": 2.135}}, "largest_force_left_ev_angstrom": 0.052, "structure_from_learned_potential": {"lattice_angstrom": [[11.315, 0.0, 0.0], [0.0, 11.315, 0.0], [0.0, 0.0, 11.315]], "sites_fractional": [["O", 0.6961, 0.2572, 0.1494], ["Ti", 0.8898, 0.3005, 0.7588], ["Ti", 0.3999, 0.1757, 0.7115], ["O", 0.541, 0.902, 0.4323], ["Ti", 0.6408, 0.6492, 0.2532], ["O", 0.1048, 0.7653, 0.3493], ["O", 0.8157, 0.5158, 0.9374], ["Ti", 0.6107, 0.4385, 0.4159], ["O", 0.2658, 0.2376, 0.6128], ["O", 0.9057, 0.4588, 0.7169], ["Ti", 0.7108, 0.9216, 0.3541], ["O", 0.5002, 0.7255, 0.9417], ["O", 0.5847, 0.5582, 0.7966], ["O", 0.1165, 0.8139, 0.7891], ["O", 0.3392, 0.8311, 0.7695], ["Ti", 0.7657, 0.8836, 0.846], ["O", 0.0985, 0.5595, 0.7595], ["O", 0.1068, 0.3097, 0.2133], ["Ti", 0.9863, 0.063, 0.3637], ["O", 0.2498, 0.1186, 0.0972], ["O", 0.2568, 0.3862, 0.3837], ["Ti", 0.9882, 0.8155, 0.2581], ["O", 0.6847, 0.2987, 0.3881], ["O", 0.17, 0.0219, 0.6719], ["O", 0.0908, 0.4129, 0.5341], ["O", 0.9696, 0.0465, 0.5364], ["O", 0.0966, 0.1861, 0.4292], ["O", 0.3231, 0.9125, 0.2745], ["O", 0.674, 0.998, 0.9461], ["O", 0.5229, 0.1423, 0.0861], ["Ti", 0.4755, 0.7066, 0.7846], ["Ti", 0.839, 0.0067, 0.6277], ["Ti", 0.6732, 0.0927, 0.0838], ["O", 0.7066, 0.7664, 0.3393], ["O", 0.5258, 0.5839, 0.3503], ["O", 0.7343, 0.5147, 0.3133], ["O", 0.6686, 0.6334, 0.0972], ["Ti", 0.2288, 0.9462, 0.8027], ["O", 0.3142, 0.6341, 0.3273], ["Ti", 0.4289, 0.8058, 0.0654], ["O", 0.4581, 0.0574, 0.6225], ["O", 0.5291, 0.1769, 0.8183], ["O", 0.0848, 0.9905, 0.2657], ["O", 0.3973, 0.9599, 0.0315], ["O", 0.0274, 0.2403, 0.6935], ["Ti", 0.011, 0.5255, 0.6063], ["Ti", 0.7905, 0.3581, 0.0161], ["O", 0.8825, 0.9208, 0.3442], ["O", 0.7234, 0.7365, 0.8729], ["Ti", 0.9878, 0.5275, 0.8838], ["Ti", 0.3755, 0.4786, 0.3003], ["O", 0.7534, 0.1942, 0.9605], ["Ti", 0.5934, 0.4183, 0.7104], ["Zr", 0.4098, 0.7991, 0.36], ["O", 0.3588, 0.6072, 0.7666], ["Ti", 0.1153, 0.1533, 0.5987], ["O", 0.3154, 0.1036, 0.8369], ["O", 0.4492, 0.345, 0.6756], ["Ti", 0.089, 0.3429, 0.3709], ["Zr", 0.2178, 0.691, 0.6995], ["O", 0.0534, 0.8333, 0.1081], ["O", 0.5078, 0.7636, 0.2072], ["O", 0.8806, 0.155, 0.2875], ["O", 0.6721, 0.9893, 0.7287], ["Ti", 0.6761, 0.5948, 0.9434], ["Ti", 0.1326, 0.454, 0.1524], ["O", 0.2825, 0.5419, 0.5646], ["O", 0.2891, 0.4732, 0.1637], ["Ti", 0.1954, 0.6669, 0.4376], ["O", 0.9028, 0.6821, 0.2441], ["Ti", 0.0309, 0.8306, 0.9409], ["Ti", 0.8043, 0.296, 0.2792], ["O", 0.9053, 0.579, 0.4865], ["Ti", 0.3689, 0.1313, 0.0009], ["Ti", 0.3185, 0.3929, 0.5451], ["Ti", 0.569, 0.9395, 0.5949], ["O", 0.9214, 0.3718, 0.3723], ["O", 0.0822, 0.482, 0.0024], ["O", 0.6864, 0.9975, 0.2143], ["O", 0.863, 0.8762, 0.7085], ["Ti", 0.6816, 0.1382, 0.8225], ["O", 0.6285, 0.4181, 0.9973], ["O", 0.7092, 0.3148, 0.7601], ["Ti", 0.9034, 0.5446, 0.3362], ["O", 0.2926, 0.7697, 0.5122], ["O", 0.0733, 0.5202, 0.2961], ["O", 0.4534, 0.398, 0.4487], ["O", 0.3976, 0.2951, 0.0065], ["Ti", 0.5316, 0.3205, 0.0893], ["O", 0.0912, 0.6685, 0.5683], ["O", 0.1574, 0.9536, 0.9498], ["O", 0.6456, 0.4683, 0.5699], ["O", 0.8674, 0.394, 0.1484], ["O", 0.5442, 0.7979, 0.6599], ["O", 0.9253, 0.3299, 0.9077], ["O", 0.8967, 0.9138, 0.935], ["Zr", 0.2134, 0.9441, 0.1333], ["O", 0.2813, 0.7717, 0.0822], ["O", 0.5018, 0.398, 0.2239], ["O", 0.7222, 0.9881, 0.5112], ["O", 0.8303, 0.1374, 0.729], ["O", 0.978, 0.6797, 0.925]]}, "structure_after_r2scan": {"lattice_angstrom": [[11.48, 0.138, 0.019], [0.138, 10.994, 0.199], [0.019, 0.199, 11.401]], "sites_fractional": [["O", 0.6953, 0.2526, 0.15], ["Ti", 0.8877, 0.3002, 0.7585], ["Ti", 0.3994, 0.1779, 0.7098], ["O", 0.5453, 0.9122, 0.431], ["Ti", 0.6462, 0.6521, 0.2496], ["O", 0.1038, 0.7547, 0.3499], ["O", 0.8103, 0.5145, 0.9347], ["Ti", 0.6075, 0.4344, 0.4148], ["O", 0.2638, 0.2404, 0.6108], ["O", 0.9064, 0.4629, 0.7151], ["Ti", 0.7182, 0.9199, 0.3595], ["O", 0.4994, 0.7064, 0.9445], ["O", 0.5868, 0.5571, 0.7913], ["O", 0.1186, 0.8112, 0.8009], ["O", 0.3381, 0.8248, 0.7781], ["Ti", 0.7689, 0.8833, 0.8485], ["O", 0.0967, 0.5505, 0.7655], ["O", 0.1156, 0.3036, 0.2179], ["Ti", 0.9888, 0.0601, 0.368], ["O", 0.2528, 0.1223, 0.089], ["O", 0.2539, 0.3951, 0.3849], ["Ti", 0.9911, 0.8143, 0.2606], ["O", 0.681, 0.2913, 0.3867], ["O", 0.1733, 0.018, 0.6724], ["O", 0.0886, 0.4202, 0.5321], ["O", 0.9712, 0.0447, 0.5406], ["O", 0.0967, 0.1839, 0.4309], ["O", 0.3261, 0.9307, 0.2673], ["O", 0.6735, 0.9947, 0.9459], ["O", 0.5216, 0.1374, 0.0859], ["Ti", 0.4702, 0.7029, 0.7855], ["Ti", 0.8411, 0.0056, 0.6291], ["Ti", 0.6727, 0.0889, 0.0834], ["O", 0.7055, 0.7615, 0.3492], ["O", 0.5301, 0.5767, 0.3344], ["O", 0.7381, 0.5094, 0.3144], ["O", 0.6753, 0.6373, 0.0964], ["Ti", 0.2284, 0.9452, 0.8082], ["O", 0.3238, 0.6436, 0.3346], ["Ti", 0.4308, 0.8011, 0.0615], ["O", 0.4603, 0.0603, 0.6215], ["O", 0.5279, 0.18, 0.8154], ["O", 0.0816, 0.9896, 0.2619], ["O", 0.4002, 0.9572, 0.0169], ["O", 0.0251, 0.2368, 0.6947], ["Ti", 0.0101, 0.5351, 0.6035], ["Ti", 0.7875, 0.3542, 0.0154], ["O", 0.8879, 0.9154, 0.3541], ["O", 0.7173, 0.7366, 0.8696], ["Ti", 0.9798, 0.523, 0.8852], ["Ti", 0.3735, 0.4821, 0.2964], ["O", 0.7481, 0.1923, 0.9594], ["Ti", 0.5892, 0.4182, 0.7079], ["Zr", 0.4166, 0.8158, 0.3543], ["O", 0.3614, 0.5955, 0.7703], ["Ti", 0.1143, 0.1536, 0.5988], ["O", 0.3154, 0.1054, 0.8345], ["O", 0.4446, 0.3483, 0.6707], ["Ti", 0.0887, 0.3477, 0.3692], ["Zr", 0.2115, 0.6781, 0.7179], ["O", 0.0575, 0.8279, 0.11], ["O", 0.5134, 0.7726, 0.2034], ["O", 0.8804, 0.1532, 0.2941], ["O", 0.6722, 0.9867, 0.7297], ["Ti", 0.6678, 0.5936, 0.945], ["Ti", 0.1331, 0.4514, 0.1487], ["O", 0.2844, 0.5513, 0.5672], ["O", 0.2847, 0.4851, 0.1639], ["Ti", 0.2129, 0.681, 0.4503], ["O", 0.8961, 0.6875, 0.2408], ["Ti", 0.0283, 0.8318, 0.9472], ["Ti", 0.8019, 0.2985, 0.2796], ["O", 0.9089, 0.5897, 0.484], ["Ti", 0.3714, 0.1341, 0.995], ["Ti", 0.3182, 0.3951, 0.543], ["Ti", 0.5718, 0.9401, 0.5936], ["O", 0.9211, 0.3692, 0.3718], ["O", 0.0765, 0.473, 0.0014], ["O", 0.6965, 0.9916, 0.2146], ["O", 0.8678, 0.8721, 0.7143], ["Ti", 0.679, 0.1364, 0.8215], ["O", 0.6256, 0.421, 0.9989], ["O", 0.7092, 0.3169, 0.7602], ["Ti", 0.9016, 0.5477, 0.3363], ["O", 0.3008, 0.7967, 0.4997], ["O", 0.0634, 0.5157, 0.283], ["O", 0.4501, 0.3981, 0.4462], ["O", 0.401, 0.3017, 0.9988], ["Ti", 0.5288, 0.3181, 0.0883], ["O", 0.1001, 0.6789, 0.5767], ["O", 0.1531, 0.9582, 0.9512], ["O", 0.6401, 0.4673, 0.5657], ["O", 0.8647, 0.3883, 0.1448], ["O", 0.5397, 0.7956, 0.6585], ["O", 0.9218, 0.3251, 0.9066], ["O", 0.8957, 0.9182, 0.94], ["Zr", 0.2117, 0.9448, 0.131], ["O", 0.2857, 0.7704, 0.0912], ["O", 0.4914, 0.3883, 0.221], ["O", 0.7258, 0.9825, 0.5154], ["O", 0.8282, 0.1349, 0.7312], ["O", 0.9729, 0.679, 0.9242]]}, "run_times": ["r²SCAN and HSE06 on the channel in our DFT code, 2 runs (3 to 12 atoms): 8 to 30 s each on 16 vCPUs (AMD EPYC, Intel Xeon).", "melt and quench of the film with PET-MAD, 16 runs (126 atoms): 878 to 4,429 s each on 4 vCPUs (AMD EPYC, Intel Xeon).", "relaxation of the sheet on the film with PET-MAD and D3, 16 runs (162 atoms): 410 to 1,611 s each on 4 vCPUs (AMD EPYC, Intel Xeon).", "r²SCAN+rVV10 relaxation of the stack in our DFT code, 15 runs (162 atoms): 62 to 128 s each on 16 vCPUs (AMD EPYC, Intel Xeon).", "melt, quench and vibrations of the glass with PET-MAD, on its energy's gradient, 6 runs (102 atoms): 3,658 to 3,861 s each on 4 vCPUs (AMD EPYC).", "r²SCAN relaxation of the glass in our DFT code, 6 runs (102 atoms): 208 to 464 s each on 16 vCPUs (AMD EPYC, Intel Xeon).", "levels of the glass in our DFT code, once with HSE06 and twice with dielectric-dependent PBE0, 6 runs (102 atoms): 257 to 1,268 s each on 16 vCPUs (AMD EPYC, Intel Xeon).", "r²SCAN+rVV10 relaxation of the stack in our DFT code, with no result as it stopped with an error, 2 runs: 146 to 153 s each on 16 vCPUs (AMD EPYC)."]}